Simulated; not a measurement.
{"series": "Adatoms on one layer of pseudomorphic Mo on Ru(0001)", "what_changes": "the adatom", "about": "These values are gathered from the members' own records, and the series may have further members that aren't given here. A pair of members is compared in the methods that have both. The methods disagree on it if two put it in opposite orders, each by more than any stated margin, and it's otherwise too close to tell if one is within that margin. Signs are counted likewise. A percentage is null where the mean size is within the margin. Agreement between methods doesn't show that they're right.", "quantities": [{"quantity": "barrier for hopping, in the easiest direction, in eV", "methods_and_checks": ["Plane-wave PAW in the DFT code. Sites and paths were searched on a learned potential that was corrected to each member's first method, and were converged in every semilocal one, while any hybrid's values are single points. A barrier for hopping is the highest saddle on the lowest route that was found from the adatom's lowest site to a copy of it, less that site's energy. On flat faces, mostly of metals, r²SCAN+rVV10's barriers have a median error of 26% against 87 measurements, which misses our mark of 20%. No strained, capped, alloyed or partly covered metal was among them."], "members": [{"member": "Co", "note": "Its own record lists a doubt.", "r²SCAN+rVV10": 0.136, "PBEsol": 0.314, "RPBE": 0.227}, {"member": "Cu", "r²SCAN+rVV10": 0.078, "PBEsol": 0.09, "RPBE": 0.078}, {"member": "Mo", "r²SCAN+rVV10": 0.306, "PBEsol": 0.338, "RPBE": 0.315}, {"member": "Ru", "r²SCAN+rVV10": 0.426, "PBEsol": 0.458, "RPBE": 0.425}, {"member": "W", "r²SCAN+rVV10": 0.285, "PBEsol": 0.315, "RPBE": 0.296}], "agreement": {"margin": 0.02, "all methods": {"on_each_member's_sign": {"agree": 5, "disagree": 0}, "on_each_pair's_order": {"agree": 8, "disagree": 0, "too_close_to_tell": 2}}, "PBEsol against r²SCAN+rVV10": {"on_each_member's_sign": {"agree": 5, "disagree": 0}, "on_each_pair's_order": {"agree": 9, "disagree": 0, "too_close_to_tell": 1}, "mean_difference": 0.0568, "mean_absolute_difference_as_percent_of_the_mean_size": 23.1, "mean_absolute_difference_in_changes_between_members_as_percent_of_their_mean_size": 38.6}, "RPBE against r²SCAN+rVV10": {"on_each_member's_sign": {"agree": 5, "disagree": 0}, "on_each_pair's_order": {"agree": 9, "disagree": 0, "too_close_to_tell": 1}, "mean_difference": 0.022, "mean_absolute_difference_as_percent_of_the_mean_size": 9.1, "mean_absolute_difference_in_changes_between_members_as_percent_of_their_mean_size": 22.5}}}, {"quantity": "adsorption energy, in eV", "methods_and_checks": ["Plane-wave PAW in the DFT code. Sites and paths were searched on a learned potential that was corrected to each member's first method, and were converged in every semilocal one, while any hybrid's values are single points. An adsorption energy is from the clean slab and the free atom, and is negative where the atom binds. Against 26 measured adsorption energies of metal atoms, nearly all on metals, r²SCAN+rVV10's median error is 26% (0.53 eV; always guessing the measured median gives 15%), and it binds too strongly in 21. That misses our mark of 10%."], "members": [{"member": "Co", "note": "Its own record lists a doubt.", "r²SCAN+rVV10": -4.38, "PBEsol": -5.274, "RPBE": -4.006}, {"member": "Cu", "r²SCAN+rVV10": -3.913, "PBEsol": -3.872, "RPBE": -3.074}, {"member": "Mo", "r²SCAN+rVV10": -5.017, "PBEsol": -6.025, "RPBE": -4.789}, {"member": "Ru", "r²SCAN+rVV10": -6.308, "PBEsol": -7.248, "RPBE": -5.8}, {"member": "W", "r²SCAN+rVV10": -6.63, "PBEsol": -7.413, "RPBE": -6.153}], "agreement": {"margin": 0.02, "all methods": {"on_each_member's_sign": {"agree": 5, "disagree": 0}, "on_each_pair's_order": {"agree": 10, "disagree": 0}}, "PBEsol against r²SCAN+rVV10": {"on_each_member's_sign": {"agree": 5, "disagree": 0}, "on_each_pair's_order": {"agree": 10, "disagree": 0}, "mean_difference": -0.717, "mean_absolute_difference_as_percent_of_the_mean_size": 14.0, "mean_absolute_difference_in_changes_between_members_as_percent_of_their_mean_size": 30.6}, "RPBE against r²SCAN+rVV10": {"on_each_member's_sign": {"agree": 5, "disagree": 0}, "on_each_pair's_order": {"agree": 10, "disagree": 0}, "mean_difference": 0.485, "mean_absolute_difference_as_percent_of_the_mean_size": 9.2, "mean_absolute_difference_in_changes_between_members_as_percent_of_their_mean_size": 18.4}}}]}